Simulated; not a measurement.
{"formula": "Li2Cu2TeO6", "space_group": "C2/m", "property": "magnetic ordering temperature, exchange couplings and magnons", "method": {"name": "r²SCAN+U (U = 3 eV on Cu) fit to collinear orders' energies, with a classical Monte Carlo", "program": "The DFT code and UppASD 6.0.2", "known_error": "Our tests had too few crystals with such spins to give its error."}, "notes": ["The couplings are from the energies of collinear orders, with the relaxed crystal held. 20 runs were made, in cells of up to 22 atoms. The k-meshes have 45 to 84 points.", "The magnons are from linear spin-wave theory without anisotropy.", "Without a U, this fit gave KCuF₃ five times its measured temperature, so with spins on Cu its temperatures may be far too high.", "The Curie–Weiss temperature is much rougher than an ordering temperature, and can have the wrong sign where couplings compete.", "A coupling's neighbours are the number of such pairs that an atom of its first site has, on average.", "With the same couplings, quantum spins S would have mean-field and Curie–Weiss temperatures (S + 1)/S times as large as these classical ones.", "With a U the couplings and magnons may still be too strong. Classical spins order too low, which can hide that in the temperature.", "The values leave out spin–orbit coupling.", "The remaining notes are on the crystal's structure and ground state.", "In our tests on ten oxides and oxychlorides of divalent Cu, the gap in r²SCAN with a U missed measured ones by 0.4 eV on average, and was from 1.0 too narrow to 0.4 too wide.", "r²SCAN+U can choose the wrong magnetic order, or give one to a crystal that really has none."], "values": {"neel_temperature_K": null, "mean_field_temperature_K": 56, "curie_weiss_temperature_K": -20, "model_keeps_the_order": true, "magnon_bandwidth_meV": 37, "fastest_magnon_speed_km_per_s": 15, "slowest_magnon_speed_km_per_s": 0.21, "mean_spins_with_what_they_induce_μB": {"Cu": 1.0}, "chief_couplings": [{"pair": "Cu–Cu", "distance_Å": 2.81, "neighbours": 1, "spins": "parallel", "J_meV": 5.1}, {"pair": "Cu–Cu", "distance_Å": 3.2, "neighbours": 2, "spins": "half opposed", "J_meV": -0.7}, {"pair": "Cu–Cu", "distance_Å": 5.08, "neighbours": 2, "spins": "half opposed", "J_meV": 0.05}, {"pair": "Cu–Cu", "distance_Å": 5.15, "neighbours": 4, "spins": "half opposed", "J_meV": 0.05}, {"pair": "Cu–Cu", "distance_Å": 5.66, "neighbours": 2, "spins": "opposed", "J_meV": -0.03}, {"pair": "Cu–Cu", "distance_Å": 5.79, "neighbours": 1, "spins": "opposed", "J_meV": -9.0}, {"pair": "Cu–Cu", "distance_Å": 5.88, "neighbours": 2, "spins": "opposed", "J_meV": -0.13}, {"pair": "Cu–Cu", "distance_Å": 6.04, "neighbours": 2, "spins": "parallel", "J_meV": -0.01}, {"pair": "Cu–Cu", "distance_Å": 6.49, "neighbours": 4, "spins": "half opposed", "J_meV": 0.01}]}, "structure": {"cell": {"a": 5.658, "b": 8.601, "c": 5.343, "beta": 115.42}, "sites": [["Li", "4g", 0, 0.1987, 0], ["Cu", "4h", 0, 0.3365, 0.5], ["Te", "2c", 0, 0, 0.5], ["O", "4i", 0.2366, 0, 0.3179], ["O", "8j", 0.1956, 0.1656, 0.7438]], "relaxed_in": "r²SCAN+U (U = 3 eV on Cu)", "starting_structure": "a calculated one from the Materials Project"}, "ground_state": {"method": "r²SCAN+U", "program": "dft", "energy_above_hull_meV_per_atom": 0, "magnetic_order": "antiferromagnetic"}, "notes_on_the_results": {"notes": ["They are fitted to E = −Σ J e·e over pairs of unit vectors, so a positive J favours parallel spins. There are 11 couplings, out to 6.5 Å, which take in those of longer bonds. Of the couplings, 2 are too small to tell from none, and taken as none. The fit has no separate term for one bond within that reach. The fit misses the energies by 0.01 meV per spin, where those energies span 14 meV per spin.", "All of one atom's couplings add up to: Cu +14.4 meV. In such a sum each counts as positive where it favours this order. In the model, parallel spins lie 9.8 meV per spin above this order, with the structure held.", "In the model this order is stable against every small turn, so no spiral, canting or other order lies lower.", "In a classical Monte Carlo (UppASD) it orders at 9.0 K, against 56 K in mean field. In one direction the order has next to no stiffness, so the Monte Carlo's figure depends much on the shape of the sample that was simulated, and isn't given as a value."]}, "run_times": {"this_property": ["r²SCAN+U single point, 7 runs (22 atoms, 48 k-points, spin-polarised): 9 to 17 s each on 16 vCPUs (AMD EPYC), summing to 82 s.", "r²SCAN+U single point, 13 runs (spin-polarised): from 13 s (11 atoms, 84 k-points) to 47 s (22 atoms, 48 k-points) on 4 vCPUs (AMD EPYC), summing to 5.2 min.", "UppASD, classical Heisenberg Monte Carlo temperature scan with the model's ground state and spin waves (4 spins and 40 couplings per cell, supercells of some thousands of spins): 18 s on 16 vCPUs (AMD EPYC).", "Together these used 48 vCPU-minutes."]}}